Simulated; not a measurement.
{"formula": "TiCrCu4Al2", "space_group": "P4/mmm", "property": "magnetic ground state among collinear orders", "method": {"name": "r²SCAN", "program": "dft", "known_error": "On metals of V to Ni other than oxides and halides in our tests, it told rightly whether a magnet has a net moment or is an antiferromagnet in 82 of 96, made strong magnets' net moments 14% too large on average, and gave moments to 13 of 22 that have no magnetic order. Its competing phases and elements may have used any of our builds. Put on one zero, their energies agreed within 0.13 meV per atom in nine of ten, but about one magnetic run in fifty ended in another state."}, "notes": ["The moments are spins alone, and a site's is that within a sphere whose radius is about 0.4 of its atom's shortest bond.", "r²SCAN puts the magnetic metals Cr, Fe and Co too low in energy beside many of their compounds, so one that has been made can seem unstable, most of all where that element is among its competing phases.", "Plain r²SCAN's moments in the antiferromagnetic metals that we tested were about right where the measured ones are large, but 1 to 2 μB too high where those are about 2 μB or less. Plain r²SCAN also gives moments, small or large, to many metals that have no magnetic order."], "caution": "Some of these results are doubtful; see the notes after them.", "values": {"magnetic_order": "antiferromagnetic", "kind_of_order_is_decided_in_this_method": true, "net_moment_μB_per_formula_unit": 0.0, "site_moments_μB": {"Cr": [3.35, -3.35]}, "list_of_orders": [{"order": "parallel spins", "energy_meV_per_magnetic_atom": 0}, {"order": "the ground state's order (spins opposed in all of the Cr–Cr pairs at 4.23 Å and none at 5.93 Å)", "energy_meV_per_magnetic_atom": 1.1}, {"order": "spins opposed in all of the Cr–Cr pairs at 4.23 Å and half at 5.93 Å", "energy_meV_per_magnetic_atom": 14.0}, {"order": "spins opposed in all of the Cr–Cr pairs at 4.23 Å and all at 5.93 Å", "energy_meV_per_magnetic_atom": 26}]}, "structure": {"cell": {"a": 4.244, "c": 5.894}, "sites": [["Ti", "1a", 0, 0, 0], ["Cr", "1d", 0.5, 0.5, 0.5], ["Cu", "4i", 0, 0.5, 0.2452], ["Al", "1b", 0, 0, 0.5], ["Al", "1c", 0.5, 0.5, 0]], "relaxed_in": "r²SCAN", "starting_structure": "a calculated one from the Open Quantum Materials Database"}, "ground_state": {"method": "r²SCAN", "program": "dft", "energy_above_hull_meV_per_atom": 61}, "notes_on_the_results": {"notes": ["By their coarse meshes of k-points, the list's energies can be several meV off.", "Spins are opposed in all of the Cr–Cr pairs at 4.24 Å and in none at 5.89 Å. The spins form alternating (110) layers, 3.0 Å apart.", "This is the lowest state found from seven collinear starts. The list's distances and energies, per Cr, are from rougher runs with fewer k-points, on the structure relaxed from parallel spins. With the two compared states relaxed and with the full k-points, this state lies 11.1 meV per Cr below parallel spins. The list leaves out further states, from +43 up."]}}